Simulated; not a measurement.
{"formula": "C18H34Ge4S2", "space_group": "P-1", "property": "relaxed structure and formation energy", "method": {"name": "r²SCAN+rVV10", "program": "dft", "known_error": "On molecular and organic crystals with hydrogen in our tests, none with a Hubbard U, it put 14 formation energies 0.1 eV per atom below their measured enthalpies, and made volumes 5% too small, on average. Its competing phases and elements may have used any of our builds. Put on one zero, their energies agreed within 0.13 meV per atom in nine of ten, but about one magnetic run in fifty ended in another state."}, "notes": ["The hull is built from a list of measured and predicted phases of these elements, in the same method. Most of those were relaxed by a learned potential and then loosely by DFT, which in a few left the potential's cell as it was.", "The formation energy leaves out zero-point energy, which matters with so much hydrogen.", "The cohesive energy is relative to free atoms, and not to free molecules.", "An organic compound can lie far above the hull and still keep, since its bonds change only over high barriers.", "The groups are judged by their atoms' distances, and leave out bonds to metals.", "A label such as Ge1 counts that element's sites, in the structure's order.", "Our list of phases has no other structure of this formula, so none was compared.", "In a crystal of molecules, the gap in r²SCAN+rVV10 was typically 35 to 45% narrower than by G₀W₀ in our tests."], "values": {"formation_energy_eV_per_atom": -0.074, "energy_above_hull_meV_per_atom": 136, "cohesive_energy_eV_per_atom": 4.22, "band_gap_eV": 2.57, "gap_is_direct": false, "least_direct_gap_eV": 2.64, "density_g_per_cm3": 1.61, "volume_Å3_per_atom": 10.78, "magnetic_order": "none", "covalent_groups_of_non_metals_per_formula_unit": {"CH3": 10, "C8H4S2": 1}, "dimensions_of_bonding": 0, "is_polar": false, "nearest_neighbours_Å": {"C–H": 1.08, "C–C": 1.38, "C–S": 1.72, "Ge–C": 1.94}, "neighbours": {"Ge1 and Ge2": "3 C at 1.94 to 1.96 Å and 1 Ge at 2.42 Å [GeC₃, with angles of 103 to 112°]", "C1, C3, C6, C7 and C9": "3 H at 1.09 Å and 1 Ge at 1.95 to 1.96 Å", "C2": "2 C at 1.38 and 1.44 Å (129° apart) and 1 S at 1.74 Å", "C4": "1 C at 1.38 Å, 1 S at 1.72 Å (C–C–S 110°) and 1 Ge at 1.94 Å", "C5 and C8": "1 H at 1.08 Å and 2 C at 1.38 to 1.41 Å (C–C–C 113 to 114°)", "H1, H2, H3, H4, H5, H6, H7, H8, H9, H10, H11, H12, H13, H14, H15, H16 and H17": "1 C at 1.08 to 1.09 Å", "S": "2 C at 1.72 and 1.74 Å (94° apart)"}, "lowest_mixture_of_other_formulas": [{"formula": "CH4", "space_group": "I-43m", "share_of_atoms": 0.733, "formation_energy_eV_per_atom": -0.258, "structure_is_from": "the Materials Project"}, {"formula": "C", "share_of_atoms": 0.164}, {"formula": "GeS2", "space_group": "I-42d", "share_of_atoms": 0.052, "formation_energy_eV_per_atom": -0.399, "structure_is_from": "the Materials Project"}, {"formula": "Ge", "share_of_atoms": 0.052}], "energy_above_that_mixture_meV_per_atom": 136}, "structure": {"cell": {"a": 6.633, "b": 8.369, "c": 12.243, "alpha": 92.22, "beta": 95.35, "gamma": 111.97}, "sites": [["Ge", "2i", 0.2074, 0.4632, 0.2443], ["Ge", "2i", 0.2599, 0.7429, 0.3306], ["C", "2i", 0.0497, 0.7333, 0.4348], ["C", "2i", 0.0692, 0.9822, 0.0424], ["C", "2i", 0.1058, 0.6724, 0.793], ["C", "2i", 0.2134, 0.8714, 0.2082], ["C", "2i", 0.2946, 0.0405, 0.0583], ["C", "2i", 0.3375, 0.3348, 0.3383], ["C", "2i", 0.3409, 0.5053, 0.1073], ["C", "2i", 0.3742, 0.9769, 0.1508], ["C", "2i", 0.439, 0.1206, 0.6067], ["H", "2i", 0.0598, 0.8629, 0.4599], ["H", "2i", 0.1164, 0.3429, 0.6032], ["H", "2i", 0.083, 0.6723, 0.5078], ["H", "2i", 0.1254, 0.7812, 0.851], ["H", "2i", 0.1889, 0.5951, 0.8322], ["H", "2i", 0.1839, 0.7223, 0.7202], ["H", "2i", 0.2669, 0.5769, 0.0556], ["H", "2i", 0.2605, 0.3123, 0.4142], ["H", "2i", 0.3123, 0.2104, 0.2959], ["H", "2i", 0.3245, 0.1286, 0.6631], ["H", "2i", 0.3141, 0.3822, 0.063], ["H", "2i", 0.3989, 0.1265, 0.0048], ["H", "2i", 0.4001, 0.1669, 0.5286], ["H", "2i", 0.419, -0.0143, 0.5929], ["H", "2i", 0.4534, 0.9912, 0.8246], ["H", "2i", 0.4833, 0.4205, 0.8769], ["H", "2i", 0.487, 0.5929, 0.6409], ["S", "2i", 0.0392, 0.1502, 0.8546]], "relaxed_in": "r²SCAN+rVV10", "before_relaxation": {"source": "a measured one from the Crystallography Open Database", "space_group": "P-1", "cell": {"a": 6.776, "b": 8.419, "c": 12.53, "alpha": 90.81, "beta": 94.88, "gamma": 112.14}, "sites": [["Ge", "2i", 0.2179, 0.467, 0.2462], ["Ge", "2i", 0.2635, 0.7445, 0.3234], ["C", "2i", 0.0595, 0.7346, 0.4263], ["C", "2i", 0.0705, 0.9828, 0.0411], ["C", "2i", 0.0836, 0.6732, 0.7863], ["C", "2i", 0.2178, 0.8742, 0.2026], ["C", "2i", 0.29, 0.0471, 0.0551], ["C", "2i", 0.3507, 0.3476, 0.3424], ["C", "2i", 0.3522, 0.5078, 0.1128], ["C", "2i", 0.3712, 0.985, 0.1462], ["C", "2i", 0.4425, 0.1235, 0.616], ["H", "2i", 0.0705, 0.8512, 0.4452], ["H", "2i", 0.086, 0.3335, 0.6056], ["H", "2i", 0.0914, 0.6812, 0.491], ["H", "2i", 0.0992, 0.7799, 0.8249], ["H", "2i", 0.1523, 0.6103, 0.831], ["H", "2i", 0.1519, 0.7004, 0.7194], ["H", "2i", 0.2742, 0.556, 0.0621], ["H", "2i", 0.2753, 0.3205, 0.4072], ["H", "2i", 0.3424, 0.2411, 0.3061], ["H", "2i", 0.3426, 0.1301, 0.6663], ["H", "2i", 0.3493, 0.3991, 0.0821], ["H", "2i", 0.3783, 0.1251, 0.0086], ["H", "2i", 0.4141, 0.1708, 0.548], ["H", "2i", 0.4237, 0.0033, 0.6032], ["H", "2i", 0.48, 0.9823, 0.8337], ["H", "2i", 0.499, 0.4113, 0.873], ["H", "2i", 0.4989, 0.5788, 0.6379], ["S", "2i", 0.032, 0.1543, 0.858]]}}, "measured": ["Measured at 170 K: a = 6.776 Å, b = 8.419 Å, c = 12.530 Å, α = 90.81°, β = 94.88° and γ = 112.14° (Zaitsev et al., Dalton transactions, 2018; COD 7045860). The relaxed volume is 5.1% smaller. In the measured cell, the relaxed fractional coordinates put every atom but H within 0.17 Å of its measured place, and every H within 0.36 Å. A measured place of H is often rough, above all where it was found with X-rays, which hardly see H and put it too near the atom that it is bonded to."], "notes_on_the_results": {"notes": ["DFT reaches this structure both by itself and after a learned potential has taken the relaxation's first steps. No distortion of lower symmetry was looked for, except any that an order of spins or orbitals brings, so the crystal may be unstable against one.", "Its volume ends 5% smaller than in the measured structure from which it began. The calculation leaves out thermal and zero-point expansion.", "The strongest bonds, judged by their lengths, form separate Ge₄C₁₈H₃₄S₂ groups, and the shortest contact between those is H–H at 2.24 Å. Between atoms other than H it is C–C at 3.46 Å.", "The formation energy is relative to diamond Ge, graphite, H₂ molecules and orthorhombic S₈.", "No moments survive from a start with parallel spins.", "The band gap is indirect, from the zone-boundary point k = (0, 0.5, −0.5) to the zone-boundary point k = (0.5, 0, 0). The least direct gap lies at the zone-boundary point k = (0.5, −0.5, 0). Here k is in the reciprocal axes of the conventional cell."]}, "run_times": {"relaxation_and_ground_state": ["The learned potential PET-MAD, first guess at the structure, which DFT may not use (58 atoms): 54 s on 4 vCPUs (AMD EPYC).", "r²SCAN+rVV10 single point, 2 runs (58 atoms, 18 k-points, spin-polarised): 12 to 13 s each on 16 vCPUs (AMD EPYC).", "r²SCAN+rVV10 relaxation, 3 runs (58 atoms): from 16 s (12 k-points, 10 steps) to 32 s (18 k-points, 15 steps) on 16 vCPUs (AMD EPYC), summing to 70 s.", "r²SCAN+rVV10 single point with band energies, 2 runs (58 atoms, 18 k-points): 11 s (bands at 44 k-points) and 13 s (bands at 53 k-points) on 16 vCPUs (AMD EPYC).", "Together these used 35 vCPU-minutes."]}}